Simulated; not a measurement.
{"formula": "C24H26Cl2N4O12", "space_group": "P2/c", "property": "effective masses", "method": {"name": "r²SCAN+rVV10 without spin–orbit coupling or phonons, as the bare bands' conductivity masses, averaged over each edge's carriers at 300 K", "program": "The DFT code and BoltzTraP2 26.3.1"}, "notes": ["A carrier's mass is the harmonic mean over directions.", "The distance to the next band is the least at one k-point, among the states within 0.1 eV of the edge.", "A density-of-states mass gives the effective density of states at 300 K, and can lie under the conductivity mass where a band isn't parabolic.", "Values are capped at 50 mₑ. A heavier mass is only rough, and the interpolation's noise can make it far too light.", "Coordinates of k are in the reciprocal axes of the conventional cell.", "The remaining notes are on the crystal's structure and ground state.", "The gap in r²SCAN+rVV10 is typically 20 to 30% too narrow, by our tests."], "caution": "Some of these results are doubtful; see the notes after them.", "values": {"electron_mass_mₑ": 7.3, "electron_masses_by_direction_mₑ": {"at 6° from [10−1]": 3.3, "at 11° from [101]": 12, "along b": 42}, "electron_density_of_states_mass_mₑ": 7.7, "effective_density_of_conduction_states_at_300_K_per_cm3": 5.3e+20, "conduction_bottom_at": "zone-boundary point k = (0.5, 0.5, 0)", "distance_to_the_next_conduction_band_eV": 0.0, "hole_mass_mₑ": 39, "hole_masses_by_direction_mₑ": {"along c": 22, "along b": 48, "normal to the bc plane": "over 50"}, "hole_density_of_states_mass_mₑ": 15, "effective_density_of_valence_states_at_300_K_per_cm3": 1.5e+21, "valence_top_at": "zone-boundary point k = (0.5, 0.5, 0)", "distance_to_the_next_valence_band_eV": 0.0}, "structure": {"cell": {"a": 10.129, "b": 6.307, "c": 10.966, "beta": 113.84}, "sites": [["C", "4g", 0.0193, 0.2785, 0.4095], ["C", "4g", 0.0705, 0.3823, 0.8086], ["C", "4g", 0.1138, 0.4604, 0.4081], ["C", "4g", 0.1628, 0.211, 0.823], ["C", "4g", 0.2488, 0.4739, 0.5111], ["C", "4g", 0.2951, 0.2038, 0.9298], ["H", "2a", 0, 0, 0], ["H", "4g", 0.1341, 0.0843, 0.7501], ["H", "4g", 0.2911, 0.3544, 0.5883], ["H", "4g", 0.2965, 0.2663, 0.2731], ["H", "4g", 0.3701, 0.074, 0.9467], ["H", "4g", 0.4154, 0.098, 0.2923], ["H", "4g", 0.4389, 0.3528, 0.0943], ["O", "4g", 0.0819, 0.1381, 0.499], ["O", "4g", 0.1087, 0.2741, 0.1698], ["O", "4g", 0.3959, 0.2302, 0.3296], ["N", "4g", 0.3356, 0.3623, 0.0185], ["Cl", "2f", 0.5, 0.8186, 0.25]], "relaxed_in": "r²SCAN+rVV10", "starting_structure": "a measured one from the Crystallography Open Database"}, "ground_state": {"method": "r²SCAN+rVV10", "program": "dft", "energy_above_hull_meV_per_atom": 183, "magnetic_order": "none"}, "notes_on_the_results": {"notes": ["Holes, whose edge lies at the zone-boundary point k = (0.5, 0.5, 0): 22.5 mₑ along c, 47.7 along b and 95 normal to the bc plane, with a harmonic mean of 39.5. Their density-of-states mass, with all bands and valleys, is 15.5 mₑ. At the edge's own wavevector, the next band lies 0.05 eV lower. Among the states within 0.1 eV of the edge, that vertical distance falls to zero.", "The remaining notes are on the crystal's structure and ground state.", "Its volume ends 7% smaller and its cell's c ends 6% shorter than in the measured structure from which it began. The calculation leaves out thermal and zero-point expansion."], "on_the_method": {"known_error": "We have no test on bands as narrow as its electrons' and holes', whose masses depend strongly on the functional, and whose real carriers often hop as small polarons."}}, "run_times": {"this_property": ["r²SCAN+rVV10 single point with band energies, 5 runs (68 atoms, 18 k-points): from 17 s (bands at 33 k-points) to 96 s (bands at 320 k-points) on 16 vCPUs (AMD EPYC), summing to 4.6 min.", "BoltzTraP2, band interpolation and Boltzmann transport (68 atoms, 12 bands, 261 irreducible k-points): 4 s on 4 vCPUs (AMD EPYC).", "Together these used 74 vCPU-minutes."]}}